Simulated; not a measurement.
{"formula": "InAsO3", "space_group": "R3m", "property": "electronic permittivity and Born charges", "method": {"name": "HSE06 perturbation theory, with the ions held, on the structure from r²SCAN", "program": "our DFT code", "known_error": "In our tests of HSE06 on 19 crystals without moments, the electronic permittivity was typically 2% from the measured one, and at worst 35% too low."}, "notes": ["The indices and the reflectance, at normal incidence, hold well below the gap and above the vibrations, and the polarisability is by Clausius and Mossotti's relation. A single permittivity is a mean over directions, and the single index and the reflectance follow from the mean electronic permittivity. The principal indices are listed lowest first, and the birefringence is their spread.", "Tensors have x along a and y in the plane of a and b, and a Born tensor is that of the atom at its site's listed position, with a row for each direction of the field.", "The structure's stability wasn't tested in HSE06.", "The remaining notes are on the crystal's structure and ground state.", "The gap in r²SCAN is typically 20 to 30% too narrow, by our tests."], "values": {"electronic_permittivity": 3.38, "refractive_index": 1.84, "principal_refractive_indices": [1.807, 1.855, 1.855], "birefringence": 0.048, "reflectance_below_the_gap": 0.087, "electronic_polarisability_Å3_per_formula_unit": 8.23, "electronic_permittivity_tensor": [[3.44, 0, 0], [0, 3.44, 0], [0, 0, 3.26]], "born_charges_e": [{"site": "In", "mean": 3.47, "tensor": [[3.51, 0, 0], [0, 3.51, 0], [0, 0, 3.4]]}, {"site": "As", "mean": 2.38, "tensor": [[2.62, 0, 0], [0, 2.62, 0], [0, 0, 1.91]]}, {"site": "O", "mean": -1.95, "tensor": [[-2.49, 0.78, -0.35], [0.78, -1.6, 0.2], [0.21, -0.12, -1.77]]}]}, "structure": {"cell": {"a": 5.813, "c": 7.986}, "sites": [["In", "3a", 0, 0, 0], ["As", "3a", 0, 0, 0.3554], ["O", "9b", 0.1885, 0.8115, 0.8898]], "relaxed_in": "r²SCAN", "starting_structure": "a calculated one from the Alexandria database"}, "ground_state": {"method": "r²SCAN", "program": "our DFT code", "energy_above_hull_meV_per_atom": 39, "magnetic_order": "none"}, "repeats": [{"of": "the electrons' response", "report": ["VASP calculated the response to a field from finite fields in HSE06, on the structure from r²SCAN.", "Electronic permittivity ε∞, with the ions held: 3.44 in the plane of a and b and 3.27 along c, with a mean of 3.38. Well below the gap and above the vibrations, the mean gives a refractive index of 1.839, and the birefringence is 0.047, with the lower index for a field along c.", "Born charges in e, as means over directions: In +3.47, As +2.39 (principal values +1.92, +2.62 and +2.62), O −1.95 (principal values −2.94, −1.77 and −1.14).", "VASP's response to a field is on a fixed k-mesh, and unlike our DFT code's has no test of its own error. We set its finite fields up to 2.5 times as strong as those from which VASP warns of tunnelling."]}], "run_times": {"this_property": ["Our DFT code, HSE06 single point (5 atoms, 32 k-points): 7 s on 16 vCPUs (AMD EPYC).", "Our DFT code, HSE06 DFPT permittivity and Born charges with their ground state (5 atoms, 32 k-points, further k-points of its own for the field's response): 20 s on 16 vCPUs (AMD EPYC).", "Together these used 7.2 vCPU-minutes."]}}